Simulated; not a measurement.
{"formula": "Fe2Ni5Si", "space_group": "Pbam", "property": "Bader charges", "method": {"name": "r²SCAN, with Bader's analysis of the density", "program": "our DFT code", "known_error": "In our tests on over 100 crystals, our DFT code's and VASP's mean charges of an element differed by 0.01 e in the median, and by about 0.3 e at most, in perchlorates, where our DFT code's match a calculation with all the electrons."}, "notes": ["Sites are numbered by element in the order of the structure's list, and are given only where an element's atoms differ by 0.05 e or more.", "A Bader charge is not an oxidation state: in a salt it's usually smaller, and in an alloy it also counts how the atoms share the space.", "Our own script averages the atoms' charges, and gives any maximum of the density on a bond between two like atoms of a non-metal or metalloid to those atoms.", "Electrons between the atoms, as in an electride, count as an atom's unless the density has a maximum there.", "The remaining notes are on the crystal's structure and ground state.", "r²SCAN puts the magnetic metals Cr, Fe and Co too low in energy beside many of their compounds, so one that has been made can seem unstable, most of all where that element is among its competing phases.", "r²SCAN can give a metal moments that are too large, or that the real one lacks, and can choose the wrong order."], "caution": "The crystal's structure or ground state is in some doubt; see the notes after the results.", "values": {"mean_charges_e": {"Fe": 0.51, "Ni": -0.24, "Si": 0.2}, "charges_of_unlike_sites_e": {"Ni1": -0.24, "Ni2": -0.28, "Ni3": -0.21}, "mean_basin_volumes_Å3": {"Fe": 10.1, "Ni": 11.2, "Si": 11.6}}, "structure": {"cell": {"a": 4.935, "b": 9.86, "c": 3.611}, "sites": [["Fe", "4g", 0.2141, 0.134, 0], ["Ni", "2b", 0, 0, 0.5], ["Ni", "4g", 0.2172, 0.3842, 0], ["Ni", "4h", 0.035, 0.7446, 0.5], ["Si", "2d", 0, 0.5, 0.5]], "relaxed_in": "r²SCAN", "starting_structure": "a calculated one from the Alexandria database"}, "ground_state": {"method": "r²SCAN", "program": "our DFT code", "energy_above_hull_meV_per_atom": 78, "magnetic_order": "ferromagnetic", "kind_of_order_is_decided_in_this_method": false}, "notes_on_the_results": {"notes": ["The remaining notes are on the crystal's structure and ground state.", "The magnetic order is undecided, since the lowest states are too close to rank with confidence."]}, "run_times": {"this_property": ["Our DFT code, r²SCAN single point with Bader charges (16 atoms, 512 k-points, spin-polarised): 86 s on 16 vCPUs (Intel Xeon)."]}}